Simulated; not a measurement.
{"molecule": "MoCp2Me", "what": "The cross section and rate for the ionisation of bis(cyclopentadienyl)(methyl)molybdenum by electrons, with its polarisability, in the gas", "formula": "C11H13Mo", "ligands": {"Cp": "cyclopentadienyl", "Me": "methyl"}, "about": "Each species is calculated as one molecule in vacuum, in its lowest form found. Molecules are chosen to fill series, and some have never been made.", "series": ["The ions of MCp2Me, in the gas", "The ions of MoMeX2, in the gas", "The ions of MoCp2X, in the gas", "The ions of MoCpₙMe, in the gas", "The ions of MoCp₃₋ₙMeₙ, in the gas", "The ions of MoCp2Meₙ, in the gas"], "method": {"structure": "The lowest form found of the neutral, a doublet, from starts that the learned potential OrbMol-v2 proposed. It was relaxed in ωB97X-D3(BJ), in PySCF.", "cross_section": "The binary-encounter-Bethe (BEB) model of Kim and Rudd (Phys. Rev. A 50, 3954), a formula with no fitted constant, on the binding and kinetic energies of Hartree–Fock orbitals from PySCF 2.15.1. Those are in def2-TZVP. The level with the largest share (98%) of the orbital that ωB97X-D3(BJ)'s ion lacks is moved to ωB97M-V's vertical ionisation energy, as is any that lies above that, and the others keep Hartree–Fock's energies, which are often too deep. The rates depend strongly on those levels, so they're rougher than the peak. It's the total over all the ions that a collision gives, but leaves out excitation followed by autoionisation. Orbitals of like energies are listed together. Atoms beyond Ne have that basis uncontracted, and SBKJC core potentials, after Huo and Kim (Chem. Phys. Lett. 319, 576). Ionisation from those cores is left out.", "on_G₀W₀'s_levels": "The same sum, on ωB97X-D3(BJ)'s orbitals in that basis, with their binding energies from PySCF's G₀W₀ (density-fitted, by analytic continuation), and with no level moved. Each estimates a band of the photoelectron spectrum, without spin–orbit coupling, though beyond about 20 eV a real band often breaks up into satellites. Levels that DFT puts deeper than 40 eV only keep DFT's energies, and are marked so. A level's make-up is Löwdin's, in the free atoms' orbitals. Each spin has levels of its own, which only roughly stand for the ion's multiplets.", "dipole_and_polarisability": "ωB97M-V without its VV10 term, in PySCF, with all electrons in x2c-TZVPPall and diffuse functions. The polarisability is the electronic part alone, from the dipole in small static fields."}, "checks_against_measurements": ["On 1 measured peak cross section of a transition metal's compound, BEB on Hartree–Fock's levels is off by 0.30 Å² (2.0%), but that is too few to judge. BEB on G₀W₀'s levels is off by 9.7%.", "The rates, and the cross sections away from the peak, aren't checked.", "On 23 measured first photoelectron bands of transition metals' compounds (mostly closed shells), G₀W₀ is off by a mean of 0.25 eV (2.6%) and at most 0.7 eV, which passes the limit of 5% that was set beforehand. Their deeper levels aren't checked.", "On 16 measured polarisabilities (of hydrides, halides, three metallocenes and OsO4), ωB97M-V is off by a mean of 0.31 Å³ (3.6%), which passes the limit of 6% that was set beforehand, as do its trends. It had no case like this one, so this counts as unchecked."], "vertical_ionisation_energy_eV": {"ωB97M-V": 5.95, "PBE0-D3(BJ)": 5.84, "r²SCAN-D4": 5.86, "B2GP-PLYP-D3(BJ)": 5.95}, "Hartree–Fock_orbitals_[binding_eV,kinetic_eV,electrons]": [[7.1, 45.2, 1, "moved to the ionisation energy"], [7.7, 44.6, 1], [8.2, 43.9, 1], [9.2, 30.4, 2], [9.3, 34.0, 1], [9.5, 30.2, 1], [9.6, 35.5, 2], [9.9, 33.2, 2], [10.2, 32.9, 1], [10.3, 37.0, 1], [13.2, 28.9, 2], [13.5, 25.8, 2], [13.9, 27.9, 2], [14.5, 36.1, 7], [14.7, 35.9, 1], [15.3, 27.1, 2], [15.4, 33.2, 8], [19.5, 26.2, 4], [20.2, 35.9, 6], [20.6, 35.0, 2], [23.6, 32.4, 2], [26.4, 41.3, 8], [32.0, 39.0, 4], [48.3, 50.1, 2], [49.9, 49.3, 2], [50.9, 49.3, 2], [81.0, 32.8, 2], [305.7, 435.9, 22]], "BEB_cross_section_Å²": {"8 eV": 0.393, "10 eV": 1.35, "12 eV": 3.38, "15 eV": 6.44, "20 eV": 12.7, "30 eV": 21.7, "50 eV": 29.1, "70 eV": 30.5, "100 eV": 29.5, "200 eV": 23.3, "500 eV": 13.6, "1000 eV": 8.24}, "its_peak": {"eV": 72, "Å²": 30.5}, "BEB_rate_coefficient_for_Maxwellian_electrons_m³_per_s": {"kT = 2 eV": {"value": 2e-15, "with_the_methods'_highest_and_lowest_ionisation_energies": [2e-15, 2e-15]}, "kT = 3 eV": {"value": 1.1e-14, "with_the_methods'_highest_and_lowest_ionisation_energies": [1.1e-14, 1.1e-14]}, "kT = 5 eV": {"value": 5.3e-14, "with_the_methods'_highest_and_lowest_ionisation_energies": [5.3e-14, 5.3e-14]}, "kT = 10 eV": {"value": 2.3e-13, "with_the_methods'_highest_and_lowest_ionisation_energies": [2.3e-13, 2.3e-13]}}, "on_G₀W₀'s_levels": {"G₀W₀_levels_[binding_eV,kinetic_eV,electrons,make-up]": [[5.8, 44.4, 1, "76% Mo 4d"], [6.1, 45.8, 1, "71% Mo 4d, 25% C 2p"], [6.4, 45.3, 1, "75% Mo 4d"], [8.8, 32.2, 3, "85% C 2p"], [9.0, 35.3, 2, "76% C 2p"], [9.3, 36.0, 2, "70% C 2p, 24% Mo 4d"], [9.6, 35.4, 2, "70% C 2p, 26% Mo 4d"], [9.8, 35.5, 1, "72% C 2p, 25% Mo 4d"], [12.2, 29.8, 2, "67% C 2p, 25% H 1s"], [12.6, 26.6, 2, "58% C 2p, 37% H 1s"], [12.7, 32.7, 2, "82% C 2p"], [13.1, 36.7, 5, "77% C 2p"], [13.2, 34.2, 3, "76% C 2p"], [13.6, 26.5, 2, "87% C 2p"], [13.9, 34.3, 7, "70% C 2p, 26% H 1s"], [14.1, 33.8, 1, "67% C 2p, 27% H 1s"], [17.5, 26.7, 4, "55% C 2p, 30% H 1s"], [18.0, 36.5, 8, "48% C 2p, 25% C 2s"], [20.5, 33.3, 2, "50% C 2s, 40% H 1s"], [22.5, 42.1, 8, "54% C 2s, 29% C 2p"], [26.9, 39.6, 4, "62% C 2s, 24% C 2p"], [43.6, 50.1, 2, "98% Mo 4p", "DFT's"], [44.6, 49.6, 3, "97% Mo 4p", "DFT's"], [45.1, 48.9, 1, "95% Mo 4p", "DFT's"], [71.4, 33.1, 2, "94% Mo 4s", "DFT's"], [279.8, 435.4, 22, "99% C 1s", "DFT's"]], "BEB_cross_section_Å²": {"8 eV": 0.954, "10 eV": 2.53, "12 eV": 4.86, "15 eV": 9.19, "20 eV": 16.7, "30 eV": 27.0, "50 eV": 34.6, "70 eV": 35.8, "100 eV": 34.3, "200 eV": 26.7, "500 eV": 15.4, "1000 eV": 9.3}, "its_peak": {"eV": 68, "Å²": 35.8}, "BEB_rate_coefficient_for_Maxwellian_electrons_m³_per_s": {"kT = 2 eV": 3.2e-15, "kT = 3 eV": 1.6e-14, "kT = 5 eV": 7.1e-14, "kT = 10 eV": 2.9e-13}, "agreement": "Its first level, at 5.83 eV, is 2% below ωB97M-V's vertical ionisation energy. Its peak is 17% above that on Hartree–Fock's levels, and its rate at kT = 3 eV is 48% above theirs."}, "in_ωB97M-V": {"dipole_moment_D": 1.56, "mean_polarisability_Å³": 22.5}, "atoms_in_ωB97X-D3(BJ)_Å": "Mo 0.000 0.000 0.000; C 1.152 2.005 0.015; C 1.984 0.939 -0.467; C 2.187 -0.011 0.588; C 1.471 0.472 1.717; C 0.846 1.705 1.360; H 0.847 2.893 -0.535; H 2.425 0.884 -1.460; H 2.821 -0.896 0.554; H 1.388 -0.025 2.683; H 0.205 2.300 2.006; C 0.103 -0.667 -2.140; C -1.130 0.057 -2.017; C -1.941 -0.671 -1.120; C -1.230 -1.830 -0.685; C 0.042 -1.841 -1.319; H 0.934 -0.390 -2.786; H -1.405 0.971 -2.540; H -2.932 -0.373 -0.785; H -1.593 -2.565 0.033; H 0.796 -2.623 -1.244; C -1.617 0.351 1.484; H -2.333 -0.485 1.518; H -1.221 0.458 2.506; H -2.192 1.266 1.257", "run_times": ["ωB97X-D3(BJ) relaxations of a neutral species, with its vibrations, and its single points in four functionals and with spin–orbit coupling, and its ions at that structure, its Hartree–Fock orbitals and its dipole in small fields, in PySCF (25 atoms): 3,183 s on 16 vCPUs (AMD EPYC).", "ωB97X-D3(BJ) single points of a neutral and its cation, with the neutral's Hartree–Fock orbitals and G0W0 levels, in PySCF (25 atoms): 573 s on 16 vCPUs (AMD EPYC)."]}